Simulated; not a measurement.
{"formula": "FeAsS", "space_group": "Pmn2_1", "property": "magnetocrystalline anisotropy and orbital moments", "method": {"name": "r²SCAN with spin–orbit coupling, in the projected form, by second variation, summed by tetrahedra, without the spins' canting", "program": "dft", "known_error": "On 20 ferromagnetic metals in our tests, given their measured structures and orders, it had the measured easy direction for 16 and the anisotropy constant within a factor of two for 10, but another order can reverse its sign. r²SCAN has no unique form for spins that can tilt. On 60 random magnets with small cells, in the DFT code but with smearing, older PAW data and coarser k-meshes, the spin–orbit part in its multicollinear form, which we trust less, differed from the projected form's by a median of 21%, and had the other sign for 6."}, "notes": ["These values belong to the calculated collinear order, which may well not be the real one, and another order would have others.", "The anisotropy is for 0 K, and includes the dipolar energy. We haven't tested the orbital moments against measurements.", "The remaining notes are on the crystal's structure and ground state.", "r²SCAN can give a metal moments that are too large, or that the real one lacks, and can choose the wrong order."], "caution": "The crystal's structure or ground state is in some doubt; see the notes after the results.", "values": {"anisotropy_constant_MJ_per_m3": 0.23, "anisotropy_energy_meV_per_magnetic_atom": 0.063, "easy_axis": "a", "hard_axis": "b", "direction_is_clear_of_the_k_point_error": true, "orbital_moments_μB": {"spins along a": {"Fe": 0.019, "As": -0.001}, "spins along c": {"Fe": 0.019, "As": 0.002}}}, "structure": {"cell": {"a": 3.229, "b": 4.806, "c": 5.677}, "sites": [["Fe", "2a", 0, 0.2329, 0], ["As", "2a", 0, 0.442, 0.3687], ["S", "2a", 0, 0.0644, 0.6298]], "relaxed_in": "r²SCAN", "starting_structure": "a calculated one from the Open Quantum Materials Database"}, "ground_state": {"method": "r²SCAN", "program": "dft", "energy_above_hull_meV_per_atom": 17, "magnetic_order": "antiferromagnetic"}, "notes_on_the_results": {"notes": ["In the calculated order, spins are parallel out to 3.23 Å, and opposed in all of the Fe–Fe pairs at 3.96 Å and in all at 4.15 Å. The real crystal's pattern can be another.", "Spin–orbit coupling is added to the collinear state by second variation. In r²SCAN the spin moments within atomic spheres are Fe ±1.05, S ±0.05 μB.", "The easiest direction is a. Spins along c cost 0.063 meV per magnetic atom more, and along b, the hardest, 0.075. The barrier between the first two is K = 0.231 MJ/m³, to within about 0.030 from the k-points and how they are summed.", "In meV per magnetic atom, the energy along c less that along a is made of +0.053 from spin–orbit coupling in second variation with smearing, +0.000 from removing the smearing and +0.011 from the dipolar fields between the atoms (without a sample's shape). Half the change in each element's spin–orbit energy is Fe +0.074, As +0.002, S −0.022. That splits what two elements cause together equally between them, and would add up to the first part if second order were exact.", "Orbital moments are means over a site's atoms, projected on orthogonalised (Löwdin) atomic orbitals, in second variation, and positive where parallel to the atom's spin.", "The dipolar part is summed over the spin density of the run without spin–orbit coupling. It leaves out each atom's field on itself, taking an atom to be all the points that lie nearest to it. With touching spheres as the atoms, it would be +0.012 meV per magnetic atom, in place of +0.011.", "In its projected form, r²SCAN sees the spin density only along the direction that is being tested, so a tilt of the spins away from that direction has no exchange field. Symmetry lets the spins cant when they lie along some of these directions. The projected form leaves out the energy of that canting, which can exceed the whole anisotropy, and reverse its sign.", "The finest k-mesh has 4,000 points. The directions' energies are summed on it by tetrahedra, which have no smearing but converge more slowly with the k-mesh. The density, the spin and orbital moments and the elements' shares have a Gaussian smearing of 0.1 eV. The PAW data and the cutoff, of 561 eV, are the defaults of the DFT code.", "The remaining notes are on the crystal's structure and ground state.", "Another structure of this formula, a measured one (COD 9016639) in space group P2_1/c, lies 12 meV per atom below the crystal.", "The ground state's bands, in r²SCAN, touch or overlap only slightly, and that functional can close a real gap."]}, "run_times": {"this_property": ["r²SCAN single point (6 atoms, 500 k-points, spin-polarised): 46 s on 4 vCPUs (Intel Xeon).", "NumPy and SciPy, dipolar sum over the spin density: 3 s on 4 vCPUs (Intel Xeon).", "r²SCAN single point with force-theorem magnetic anisotropy, continued from the converged state (6 atoms, 500 k-points, 4,000-point k-mesh for the non-self-consistent bands, spin-polarised): 6.1 min on 4 vCPUs (Intel Xeon).", "Together these used 28 vCPU-minutes."]}}